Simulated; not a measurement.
{"formula": "MgBeS2", "space_group": "P-4m2", "property": "elastic stiffness", "method": {"name": "r²SCAN, from the stresses under strains of about 1% with the atoms relaxed, at 0 K", "program": "dft", "known_error": "In our tests of r²SCAN on semiconductors and insulators without moments, the bulk modulus was typically 6% from the measured one (167 crystals), and the shear modulus 4%, mostly too high (57)."}, "notes": ["The constants are the independent ones, in Voigt's notation, with x along a and y in the plane of a and b.", "The first three moduli are a polycrystal's, as Hill's means of Reuss's and Voigt's bounds, and they give the sound speeds and the Debye temperature. The hydrostatic bulk modulus is a single crystal's, in the limit of zero pressure. The minimum conductivity is Cahill's estimate of what vibrations alone would carry in the same solid fully disordered, at high temperature, and isn't the crystal's.", "An elastically stable crystal can still have unstable vibrations.", "The remaining notes are on the crystal's structure and ground state.", "The gap in r²SCAN is typically 20 to 30% too narrow, by our tests."], "values": {"bulk_modulus_GPa": 75.5, "shear_modulus_GPa": 34.2, "young_modulus_GPa": 89.2, "poisson_ratio": 0.3, "elastically_stable": true, "elastic_constants_GPa": {"C11": 134, "C12": 27.1, "C13": 58.9, "C33": 126, "C44": 39.0, "C66": 19.9}, "density_g_per_cm3": 2.21, "hydrostatic_bulk_modulus_GPa": 75.1, "bulk_modulus_bounds_GPa": [75.1, 75.8], "shear_modulus_bounds_GPa": [32.4, 36.1], "universal_anisotropy_index": 0.59, "bulk_over_shear_modulus": 2.2, "young_moduli_along_x_y_z_GPa": [106, 106, 82.3], "linear_compressibilities_along_x_y_z_per_TPa": [5.03, 5.03, 3.24], "longitudinal_sound_speed_km_per_s": 7.4, "transverse_sound_speed_km_per_s": 3.93, "mean_sound_speed_km_per_s": 4.4, "debye_temperature_K": 497, "minimum_lattice_thermal_conductivity_W_per_m_K": 1.2}, "structure": {"cell": {"a": 3.669, "c": 5.435}, "sites": [["Mg", "1a", 0, 0, 0], ["Be", "1c", 0.5, 0.5, 0.5], ["S", "2g", 0, 0.5, 0.2881]], "relaxed_in": "r²SCAN", "starting_structure": "a calculated one from the Alexandria database"}, "ground_state": {"method": "r²SCAN", "program": "dft", "energy_above_hull_meV_per_atom": 104, "magnetic_order": "none"}, "run_times": {"this_property": ["r²SCAN relaxation in a fixed cell for the elastic constants, 5 runs (4 atoms, 256 k-points): from 7 s (1 step) to 18 s (4 steps) on 4 vCPUs (AMD EPYC), summing to 62 s."]}}